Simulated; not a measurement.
{"formula": "CsOs2O6", "space_group": "Fd-3m", "property": "sound speeds, the Debye temperature, and rough estimates of the thermal conductivity", "method": {"name": "Christoffel's equation for sound, starting from the crystal as relaxed in optB88-vdW", "program": "VASP 6.6.1", "run_in": "optB88-vdW", "by_quantity": ["Debye temperature, longitudinal speed of sound, transverse speed of sound: optB88-vdW, from the elastic constants"], "in_general": "The elastic constants, from strained cells in the ground state's own method, give the speeds and the Debye temperature. Cahill's model gives the conductivity of a glass, and Slack's formula a rough one for the crystal, with no scattering calculated and the anharmonicity guessed from Poisson's ratio. In our test on 51 measured crystals, with r²SCAN's elastic constants, Slack's was typically off by a factor of 2.6, either way. The ground state's own program gives the stresses. Our own scripts fit the elastic constants to them, and apply the published formulas."}, "structure": {"origin_choice": 2, "cell": {"a": 10.217}, "sites": [["Cs", "8a", 0.125, 0.125, 0.125], ["Os", "16d", 0.5, 0.5, 0.5], ["O", "48f", 0.4354, 0.125, 0.125]], "relaxed_in": "optB88-vdW", "starting_structure": "a calculated one from the Materials Project"}, "values": {"longitudinal_sound_speed_of_a_polycrystal_in_km/s": 5.77, "shear_sound_speed_of_a_polycrystal_in_km/s": 3.34, "Debye_mean_of_the_sound_speeds_in_km/s": 3.71, "highest_sound_speed_in_any_direction_in_km/s": 5.91, "lowest_sound_speed_in_any_direction_in_km/s": 3.09, "acoustic_impedance_of_a_polycrystal_in_MRayl": 43.8, "Debye_temperature_from_the_elastic_constants_in_K": 449, "least_lattice_thermal_conductivity_at_300_K_by_Cahill's_model_in_W/(m_K)": 1.0, "lattice_thermal_conductivity_at_300_K_by_Slack's_formula_in_W/(m_K)": null}, "notes_on_the_results": {"notes": ["Sound, from the elastic constants by VASP's optB88-vdW: in a polycrystal 5.77 km/s lengthwise and 3.34 in shear, from a bulk modulus of 139 GPa, a shear modulus of 84.9 GPa and a density of 7.59 g/cm³. Its acoustic impedance is 43.8 MRayl.", "The three waves' speeds in km/s are 5.58, 3.52 and 3.52 along a. Over all directions they range from 3.09 to 5.91.", "Debye temperature: 449 K, from a mean speed of 3.71 km/s, which is over the single crystal's directions and weights the slowest waves most.", "Cahill's model gives 1.00 W/(m K) at 300 K for the conductivity that its lattice would have as a glass, which is roughly the least that it could have.", "In optB88-vdW it is a metal, whose electrons carry and scatter heat, so Slack's estimate is left out."]}, "run_times": {"this_calculation": ["The learned potential PET-OMat, finite-difference Hessian to precondition DFT's relaxation, 2 runs (18 atoms): 9 s each on 4 vCPUs (AMD EPYC).", "VASP, optB88-vdW relaxation in a fixed cell for the elastic constants, 2 runs (18 atoms, 8×8×8 k-mesh, 4 steps): 14 to 16 min each on 32 vCPUs (AMD EPYC).", "Together these used 16 vCPU-hours."]}}